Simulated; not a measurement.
{"material": "A free film of α-PbO₂-type (Pbcn) TiO2 with (001) faces, 3 layers of cations thick, at its crystal's own lattice, bare", "series": ["A free film of α-PbO₂-type (Pbcn) TiO2 with (001) faces, at its crystal's own lattice, bare. What changes is the thickness.", "A free film of a compound in the phase α-PbO₂-type (Pbcn) with (001) faces, 3 layers of cations thick, at its crystal's own lattice, bare. What changes is the compound."], "method": "Plane-wave PAW DFT in VASP 6.6.1, with static nuclei and a 600 eV cutoff, on a neutral periodic film of Ti6O12 with 14 Å of vacuum and a dipole correction. It was cut from the crystal's r²SCAN+rVV10 structure (indexed on a cell of 4.535, 5.497 and 4.885 Å at 90.0°, 90.0° and 90.0°), with a face of 4.535 × 5.497 Å at 90.0°. Energies are on a 2×2 k-mesh that is shifted off Γ. Levels are on a 4×2 one with Γ, which can miss a band's edge, and so are HSE06's energies, as differences from r²SCAN+rVV10's. One-shot HSE06 is HSE06's energy and levels on r²SCAN+rVV10's orbitals, without self-consistency. There is no vibrational energy, substrate or electrode. The learned potential PET-MAD, with an electrostatic term of ours, relaxed 173 arrangements of a face on 1 cut between the layers of cations, with the inside held, and then 15 whole films. It also relaxed 14 starts made from the forms that like films take at another thickness or strain, in a smaller cell or in a like compound. With steps from PET-MAD, r²SCAN+rVV10 relaxed 1 structure. No larger cell was searched, and no other phase unless this film or a like one fell into it. Every atom was free, with no symmetry. The other functionals' values are single points on that structure and on its crystal's. By our own marks, a film keeps its phase if at most a twentieth of its middle layers' bonds break, as few are new, and as vectors they lie within 0.35 Å of the crystal's on average. A bond that moves by over 1.2 Å counts as broken.", "known_errors": ["r²SCAN+rVV10's bare surface energies, as means over Wulff shapes, against 17 measured on oxides, nearly all by calorimetry on powders: 28% off on average (our mark is 25%), and 7 are too large in size; the changes between them are 79% off (mark 50%), and 37 of 49 go the right way. This missed our marks. The measurements disagree too: monoclinic ZrO2 has 3.45 J/m² by its heat of solution (Radha et al., 2009), and 1.93 by that of adsorbing water (Drazin and Castro, 2015).", "r²SCAN+rVV10's shifts of the outer atoms, against 18 from diffraction on TiO2, Al2O3, MgO and ZnO: 64% off on average (our mark is 40%), and 12 are too large in size; 16 of 18 have the right sign. This missed our marks.", "The crystals' ionisation energies in HSE06, one-shot or self-consistent, against 9 from photoemission on oxides and GaN: 7% off on average (our mark is 10%), and 3 are too large in size; the changes between them are 71% off (mark 50%), and 24 of 27 go the right way. This missed our marks.", "A search with twice the effort, from another seed, found a lower form, by over 0.02 J/m², in 0 of 40 bare films that keep their phase. The largest gain was 0.00 J/m², or 0% of their mean surface energy.", "The records give the forms so found, but a film with no such start may have missed as much.", "In PBEsol, Quantum ESPRESSO's energies for each area differ from VASP's by 1.1% on average, in 82 of our bare films.", "On average over the 83 of our bare TiO2 films that had both, one-shot HSE06 differs from self-consistent HSE06 by 1.2% in the energy for each area, -0.04 eV (-0.4%) in the ionisation energy and +0.40 eV (+10.1%) in the gap.", "All these functionals put the anatase, brookite and α-PbO₂-type crystals under rutile, but calorimetry has the first two 27 and 7 meV per cation over it (Ranade et al., 2002), so comparisons of TiO2's phases are biased against rutile."], "thickness_at_the_crystal's_density_nm": 0.73, "r²SCAN+rVV10_phase": "Of the 24 bonds that its middle has as cut, it has broken 0, and it has made 0 new. As vectors they lie 0.16 Å from the crystal's. The coordination there is 5.8. So it keeps its phase.", "energies": {"about": "The film's energy over that of its crystal, for the area of its two faces, so it's their mean.", "surface_energy_J_per_m2": {"r²SCAN+rVV10": 1.666, "r²SCAN": 1.44, "PBEsol": 1.327, "LDA": 1.565, "one-shot HSE06": 1.312, "HSE06": 1.315, "spread_as_percent_of_the_main_value": 21}, "the_compound's_usual_phase": "rutile (P4₂/mnm)", "the_film's_energy_over_that_phase's_crystal_meV_per_cation": {"r²SCAN+rVV10": 837.4, "r²SCAN": 727.5, "PBEsol": 665.4, "LDA": 783.4, "one-shot HSE06": 671.6, "HSE06": 675.3}, "its_own_crystal's_part_of_that_meV_per_cation": {"r²SCAN+rVV10": -26.6, "r²SCAN": -19.5, "PBEsol": -23.0, "LDA": -28.2, "one-shot HSE06": -8.7, "HSE06": -6.7}}, "r²SCAN+rVV10_stress": {"about": "The film's stress beyond its crystal's, as the mean of its two faces. It's positive where a face would shrink, and x is along the cell's first axis.", "surface_stress_N_per_m": {"xx": 0.93, "yy": 0.95, "xy": 0.01}}, "levels_eV": {"the_top's_vacuum_over_the_bottom's": {"r²SCAN+rVV10": 0.0, "r²SCAN": 0.0, "PBEsol": 0.0, "LDA": 0.0, "HSE06": 0.0}, "about_the_edges": "Against the vacuum beside each face. The film's own edges are its last filled and first empty levels, wherever in the film they lie. The crystal's edges are those of the bulk, placed by the mean potential at the middle layers' cations, so they leave out surface states and confinement.", "the_film's_own_edges": {"r²SCAN+rVV10": {"top": {"ionisation_energy": 6.96, "electron_affinity": 4.44}, "bottom": {"ionisation_energy": 6.96, "electron_affinity": 4.44}, "gap": 2.53}, "one-shot HSE06": {"top": {"ionisation_energy": 7.67, "electron_affinity": 3.55}, "bottom": {"ionisation_energy": 7.67, "electron_affinity": 3.55}, "gap": 4.12}, "HSE06": {"top": {"ionisation_energy": 7.68, "electron_affinity": 3.98}, "bottom": {"ionisation_energy": 7.68, "electron_affinity": 3.98}, "gap": 3.7}}, "the_crystal's_edges": {"r²SCAN+rVV10": {"top": {"ionisation_energy": 7.5, "electron_affinity": 4.45}, "bottom": {"ionisation_energy": 7.5, "electron_affinity": 4.45}, "gap": 3.05}, "one-shot HSE06": {"top": {"ionisation_energy": 8.16, "electron_affinity": 3.57}, "bottom": {"ionisation_energy": 8.16, "electron_affinity": 3.57}, "gap": 4.59}, "HSE06": {"top": {"ionisation_energy": 8.21, "electron_affinity": 4.01}, "bottom": {"ionisation_energy": 8.21, "electron_affinity": 4.0}, "gap": 4.2}}}, "r²SCAN+rVV10_structure": {"about": "Coordinations are Hoppe's effective ones, with their weighted bond lengths. An anion's charge is Bader's, with its hydrogens'. A face's anions are those down to 1.2 Å under its outer layer of cations.", "space_group_within_0.05_A": "Pnc2", "its_cut_leaves_two_like_faces": true, "the_crystal": {"coordination": 5.6, "bond_A": 1.941, "bader_charge_e": 2.35, "anions": ["8 O on 3 cations at 1.97 Å, -1.18 e"]}, "layers_of_cations_from_the_top": {"coordination": [4.4, 5.8, 4.4], "bond_A": [1.886, 1.942, 1.886], "bader_charge_e": [2.29, 2.35, 2.29]}, "spacings_between_them_A": [2.404, 2.404], "their_changes_from_the_crystal's_percent": [-1.6, -1.6], "each_face's_anions_and_any_foreign_ones_inside": {"top": ["2 O on 2 cations at 1.85 Å, -1.09 e", "2 O on 3 cations at 2.02 Å, -1.22 e"], "bottom": ["2 O on 2 cations at 1.85 Å, -1.09 e", "2 O on 3 cations at 2.02 Å, -1.22 e"]}, "cell_A": [[4.535, 0.0, 0.0], [0.0, 5.497, 0.0], [0.0, 0.0, 20.4]], "fractional_positions": {"O": "0.2566 0.8961 0.6572; 0.2269 0.3962 0.6569; 0.7069 0.3551 0.5824; 0.7764 0.8551 0.5824; 0.2193 0.1122 0.5381; 0.2653 0.6125 0.5380; 0.7654 0.1126 0.4619; 0.7193 0.6123 0.4618; 0.2763 0.3551 0.4176; 0.2069 0.8551 0.4175; 0.7270 0.8963 0.3431; 0.7564 0.3962 0.3428", "Ti": "0.0335 0.1537 0.6179; 0.4513 0.6545 0.6178; 0.4925 0.3277 0.5001; 0.9924 0.8277 0.4998; 0.9515 0.1550 0.3822; 0.5333 0.6542 0.3821"}}, "run_times": ["a crystal's r²SCAN+rVV10 relaxation in VASP, with steps from PET-MAD, 2 runs (12 to 24 atoms): 394 to 976 s each on 16 vCPUs (AMD EPYC, Intel Xeon).", "a search of the faces with the learned potential PET-MAD, 2 runs (18 atoms): 155 to 161 s each on 16 vCPUs (AMD EPYC).", "a film's r²SCAN+rVV10 relaxation in VASP, with steps from PET-MAD (18 atoms): 1,782 s on 8 vCPUs (AMD EPYC).", "relaxations with the learned potential PET-MAD, 2 runs (18 atoms): 40 to 53 s each on 8 vCPUs (AMD EPYC, Intel Xeon).", "a film's single points in VASP, in r²SCAN+rVV10, r²SCAN, PBEsol and the LDA, with Bader's charges by critic2 (18 atoms): 451 s on 8 vCPUs (Intel Xeon).", "a film's one-shot HSE06 single point in VASP, after one in r²SCAN+rVV10 (18 atoms): 212 s on 16 vCPUs (AMD EPYC).", "a film's HSE06 single point in VASP, after one in r²SCAN+rVV10 (18 atoms): 1,425 s on 16 vCPUs (AMD EPYC).", "a crystal's single points in VASP, in r²SCAN+rVV10, r²SCAN, PBEsol and the LDA, with Bader's charges by critic2, 2 runs (6 to 12 atoms): 170 to 211 s each on 8 vCPUs (AMD EPYC).", "a crystal's one-shot HSE06 single point in VASP, after one in r²SCAN+rVV10, 2 runs (6 to 12 atoms): 256 to 351 s each on 8 vCPUs (AMD EPYC).", "a crystal's HSE06 single point in VASP, after one in r²SCAN+rVV10, 3 runs (6 to 12 atoms): 2,179 to 2,977 s each on 32 vCPUs (AMD EPYC, Intel Xeon).", "a crystal's single points in VASP, in r²SCAN+rVV10, r²SCAN, PBEsol and the LDA, with Bader's charges by critic2 (12 atoms): 270 s on 16 vCPUs (AMD EPYC).", "a crystal's one-shot HSE06 single point in VASP, after one in r²SCAN+rVV10 (12 atoms): 201 s on 16 vCPUs (Intel Xeon).", "a crystal's r²SCAN+rVV10 relaxation in VASP, with steps from PET-MAD, 2 runs (6 atoms): 218 to 370 s each on 8 vCPUs (AMD EPYC, Intel Xeon)."]}